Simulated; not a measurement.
{"formula": "HfZr2Se6", "space_group": "P-3m1", "property": "Seebeck coefficient against doping and temperature", "of": {"carriers": "electrons"}, "method": {"name": "Boltzmann equation at a constant relaxation time, on HSE06's bands with spin–orbit coupling, as our own script fitted them to its levels and r²SCAN's", "program": "The DFT code and BoltzTraP2 26.3.1", "known_error": "In our tests on 16 doped crystals with gaps under 1 eV in r²SCAN, it missed 66 measured coefficients by 20 μV/K in the median, and nine in ten by under 70. Our checks add no k-points between the lines that a note describes, so a value can occasionally be off by several times what they show, above all where many bands cross near an edge, as in a supercell."}, "notes": ["Each mass is that of one parabolic band with as many electrons and the same conductivity or Seebeck coefficient. Those are of the electrons alone, and count the undoped crystal's own among them.", "While one sign of carrier conducts, the coefficient depends on how the relaxation time changes with energy, and not on its length. The second set of values has scattering in proportion to the density of states, which in doped crystals missed measurements by more, nearly always falling short, and sometimes had the wrong sign.", "Doping only moves the Fermi level in the static crystal's bands, which is crude at 10²¹ per cm³. Phonon drag and polarons are left out, and whether the crystal can be so doped or so heated isn't calculated.", "The remaining notes are on the crystal's structure and ground state.", "With spin–orbit coupling a gap in r²SCAN+rVV10 is usually too narrow, so it needn't be nearer the real one than the gap without."], "caution": "Some of these results are doubtful; see the notes after them.", "values": {"net_doping_per_cm3": [1e+18, 1e+19, 1e+20, 1e+21], "seebeck_coefficient_microvolt_per_K": {"300 K": [-568, -371, -182, -58], "600 K": [-659, -464, -270, -107], "900 K": [-246, -502, -324, -145]}, "seebeck_coefficient_with_scattering_by_density_of_states_microvolt_per_K": {"300 K": [-528, -331, -148, -43], "600 K": [-604, -414, -221, -72], "900 K": [64, -427, -272, -103]}, "seebeck_coefficient_by_axis_microvolt_per_K": {"a": {"300 K": [-571, -374, -185, -59], "600 K": [-662, -466, -272, -107], "900 K": [-351, -509, -325, -146]}, "c": {"300 K": [-499, -301, -110, null], "600 K": [-534, -379, -186, null], "900 K": [542, -167, -230, null]}}, "conductivity_over_relaxation_time_1e18_per_ohm_m_s": {"300 K": [0.048, 0.48, 4.7, 43], "600 K": [0.045, 0.45, 4.5, 42], "900 K": [0.1, 0.44, 4.3, 41]}, "conductivity_over_relaxation_time_by_axis_1e18_per_ohm_m_s": {"a": {"300 K": [0.069, 0.69, 6.8, 64], "600 K": [0.066, 0.66, 6.6, 63], "900 K": [0.14, 0.65, 6.4, 61]}, "c": {"300 K": [0.0063, 0.061, 0.44, null], "600 K": [0.0033, 0.031, 0.27, null], "900 K": [0.037, 0.026, 0.18, null]}}, "undoped_seebeck_coefficient_microvolt_per_K": {"600 K": 52, "900 K": 18}, "undoped_seebeck_coefficient_with_scattering_by_density_of_states_microvolt_per_K": {"600 K": 422, "900 K": 276}, "undoped_seebeck_coefficient_by_axis_microvolt_per_K": {"a": {"600 K": -135, "900 K": -111}, "c": {"600 K": 761, "900 K": 567}}, "undoped_conductivity_over_relaxation_time_1e18_per_ohm_m_s": {"600 K": 0.0037, "900 K": 0.098}, "undoped_conductivity_over_relaxation_time_by_axis_1e18_per_ohm_m_s": {"a": {"600 K": 0.0044, "900 K": 0.12}, "c": {"600 K": 0.0023, "900 K": 0.056}}, "undoped_carriers_of_each_sign_per_cm3": {"600 K": 3.7e+16, "900 K": 1e+18}, "fermi_level_above_the_conduction_band_bottom_eV": {"300 K": [-0.11, -0.05, 0.03, 0.18], "600 K": [-0.27, -0.15, -0.02, 0.17], "900 K": [-0.42, -0.27, -0.09, 0.15]}, "conductivity_mass_in_electron_masses": {"300 K": [0.59, 0.59, 0.6, 0.65], "600 K": [0.62, 0.63, 0.63, 0.67], "900 K": [0.65, 0.65, 0.66, 0.69]}, "seebeck_mass_in_electron_masses": {"300 K": [1.8, 1.8, 1.8, 2.0], "600 K": [1.8, 1.8, 1.9, 1.9], "900 K": [1.9, 1.9, 1.9, 1.9]}, "highest_power_factor_over_relaxation_time_1e10_W_per_m_K2_s": {"300 K": 17, "600 K": 49, "900 K": 87}, "doping_at_that_power_factor_per_cm3": {"300 K": 6e+20, "600 K": 7e+20, "900 K": 1e+21}, "seebeck_coefficient_at_that_power_factor_microvolt_per_K": {"300 K": -83, "600 K": -130, "900 K": -145}, "with_a_coefficient_of_at_least_100_microvolt_per_K": {"highest_power_factor_over_relaxation_time_1e10_W_per_m_K2_s": {"300 K": 17}, "doping_at_that_power_factor_per_cm3": {"300 K": 4e+20}, "seebeck_coefficient_at_that_power_factor_microvolt_per_K": {"300 K": -100}}, "gap_of_these_bands_eV": 0.82}, "structure": {"cell": {"a": 3.776, "c": 18.574}, "sites": [["Hf", "1a", 0, 0, 0], ["Zr", "2c", 0, 0, 0.3333], ["Se", "2d", "1/3", "2/3", 0.0834], ["Se", "2d", "1/3", "2/3", 0.418], ["Se", "2d", "1/3", "2/3", 0.7515]], "relaxed_in": "r²SCAN+rVV10", "starting_structure": "a calculated one, made by putting other elements into a structure from the Materials Project or the Crystallography Open Database and relaxing it with the learned potential PET-OMat"}, "ground_state": {"method": "r²SCAN+rVV10", "program": "dft", "energy_above_hull_meV_per_atom": 1, "magnetic_order": "none"}, "notes_on_the_results": {"notes": ["The bands are r²SCAN's, corrected by a fit to HSE06's own levels at 35 k-points. Near the edges the fit misses a point that is left out of it by about 3 meV, on average.", "The bands have a gap of 0.82 eV, against a gap of 0.50 eV in r²SCAN with spin–orbit coupling.", "The sums count the calculated bands' states within 1.2 eV of the band edges, with BoltzTraP2's limit on the Fermi function's argument (fd._FD_XMAX) set to 60. For the second set, our script finds the mean squared velocity at each energy in bins of 0.005 meV, on up to eight randomly shifted k-meshes.", "BoltzTraP2 interpolated the bands from 613 k-points that symmetry leaves distinct, and misses further points near the edges by about 1 meV. The crystal's lattice planes lie up to 18.6 Å apart, so each k-point near a band edge was put on a line of 16 across the zone, at right angles to those planes. As a check, the sums were repeated with lines of half as many, and with a Fourier series that is smoother from one line to the next, each time with other random shifts. That changes the given tables of Seebeck coefficients and conductivities by 4% or less, with a coefficient's size taken as at least 86 μV/K and at most 500. Any that it changes by over 5%, or doesn't give, is null, as is an axis's coefficient wherever its conductivity is. So is any mass or power factor that rests on one, or itself changes by over 10%, or whose best doping isn't settled. The values along an axis are null wherever it conducts under 2% as well as the best, since the fit's errors of a few meV can exceed the bands' own dispersion along it.", "The undoped crystal's own electrons and holes change the coefficient by 10 μV/K or more up to 10¹⁹ per cm³ at 900 K, and the second set's often at heavier doping and lower temperature too. Those values hang on the gap, and on giving electrons and holes the same relaxation time.", "The undoped values hang on the gap, and the coefficient above all on the assumption that electrons and holes have the same relaxation time. At 600 K they hold only for a perfect crystal, since a real one's defects can outnumber so few carriers. At 300 K so few carriers cross the gap that they aren't given.", "The values without an axis are for grains of all orientations side by side. It can conduct under 5% as well along c as it does at best, so the coefficient there is of little use, and a few carriers of the other sign can set it.", "The highest power factor is sought among the dopings of 10¹⁷ to 10²¹ per cm³ that give the coefficient the carriers' own sign, and leave the Fermi level within 0.5 eV of the gap. At 900 K it is still rising at one of those limits. At 300 K its coefficient is under 100 μV/K in size, so the carriers' own conduction of heat would leave a poor thermoelectric.", "The remaining notes are on the crystal's structure and ground state.", "The crystal's relaxation moved far from the starting structure.", "At its size, the gap in r²SCAN+rVV10 is typically 20 to 40% too narrow, by our tests, and can be under half the real one."]}, "run_times": {"this_property": ["r²SCAN single point, 2 runs (9 atoms): 5 s (36 k-points) and 10 s (200 k-points) on 4 vCPUs (AMD EPYC).", "r²SCAN single point with band energies, 2 runs (9 atoms, 144 k-points): 15 s (bands at 33 k-points) and 18 s (bands at 79 k-points) on 4 vCPUs (AMD EPYC).", "r²SCAN+SOC single point with band energies, 6 runs (9 atoms, 144 k-points): from 11 s (bands at 5 k-points) to 26 s (bands at 54 k-points) on 16 vCPUs (AMD EPYC), summing to 2.1 min.", "Gaussian-process model of a hybrid's correction to the bands, 3 runs: 1 s each on 4 vCPUs (AMD EPYC), summing to 3 s.", "HSE06+SOC single point with band energies, 3 runs (9 atoms, 25 k-points, light settings): from 2.0 min (bands at 9 k-points) to 2.4 min (bands at 12 k-points) on 16 vCPUs (AMD EPYC), summing to 6.6 min.", "r²SCAN+SOC single point with band energies, 5 runs (9 atoms, 144 k-points): from 52 s to 58 s (both of those: bands at 84 k-points) on 16 vCPUs (Intel Xeon), summing to 4.6 min.", "BoltzTraP2, band interpolation and Boltzmann transport, 3 runs (9 atoms, 13 bands): from 17 s (313 irreducible k-points) to 52 s (613 irreducible k-points) on 4 vCPUs (Intel Xeon), summing to 2.0 min.", "Together these used 3.7 vCPU-hours."]}}